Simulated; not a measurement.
{"material": "amorphous Dy₀.₈Si₀.₂O₁.₆ on SiGe", "family": "amorphous insulators on silicon, germanium and other cubic channels", "design": {"channel": "SiGe", "host": "Dy", "guest": "Si", "share": 0.2, "nitrogen": 0}, "what": "one cell of amorphous Dy₀.₈Si₀.₂O₁.₆", "formula": "Dy32O64Si8", "method": "Quenched from the melt with the learned potential PET-MAD, which also gave the vibrations, and relaxed with its cell in r²SCAN (our DFT code). The gap with vibrations is from one snapshot, so its difference from the gap at rest is noisy. A gap is at Γ. It passes over one filled level for every 20 anions, and up to as many empty ones that are spread over fewer than ten atoms. The optical permittivity is from r²SCAN in VASP.", "check_against_measurements": {"summary": "This method failed its check, against internal photoemission from one group on 12 channels and photoemission from seven groups on silicon. Between channels, a change in the insulator's conduction edge over the channel's valence edge was 0.68 eV off (root mean square), where 0.5 was allowed and predicting no change gives 0.70. A change of insulator was 0.69 eV off for electrons, against 0.64, and 0.87 for holes, against 0.92. Without silica, both were about twice as far off as predicting no change. Against internal photoemission, the conduction edges of insulators other than silica lay 0.5 eV too low on silicon, on average, and 0.5 eV too high on germanium. Barriers for holes were 0.7 eV too high on average, and Al₂O₃'s and HfO₂'s on silicon 0.9 to 2.3 eV too high. Nine of the alloy channels weren't compared, SiGe among them. The channel's gap, which the barrier for electrons subtracts, is unchecked, as are the density, the permittivity and the bonds.", "properties": {}}, "known_limit": "Where our DFT code holds a lanthanide's 4f shell in the core, it uses pslibrary's PAW files with an added f projector. That projector was set by agreement with VASP, so a repeat in VASP isn't wholly independent.", "caveats": ["The learned potential treated Dy as Y. DFT has Dy with its 4f shell in the core, so the edges leave out any 4f levels.", "By our own rule, a cell is partly crystallised if its cations' strongest Bragg peak is over half a perfect crystal's. Glassy ones have 0.15 to 0.4 of it, and some lie between.", "The hybrid's gaps of these glasses can miss those of real films by about 2 eV either way. Silica's is 9.9 eV against a measured 8.9 (Afanas'ev and Stesmans, 2000)."], "quench_ps": 13.8, "partly_crystallised": false, "density_g_cm3": 7.283, "optical_permittivity_zz": 3.497, "gap_ev": {"r2scan": 4.286, "hse06": 5.302, "dielectric_dependent_pbe0": 6.366, "dielectric_dependent_pbe0_with_vibrations": 6.129}, "cations": {"Dy": {"anions_around": 6.406, "median_bond_angstrom": 2.303}, "Si": {"anions_around": 4.0, "median_bond_angstrom": 1.634}}, "largest_force_left_ev_angstrom": 0.054, "structure_from_learned_potential": {"lattice_angstrom": [[11.426, 0.0, 0.0], [0.0, 11.426, 0.0], [0.0, 0.0, 11.426]], "sites_fractional": [["Dy", 0.1964, 0.9753, 0.0135], ["Dy", 0.1514, 0.4309, 0.0276], ["O", 0.6343, 0.6003, 0.1472], ["Si", 0.6751, 0.0461, 0.0832], ["O", 0.1047, 0.496, 0.5058], ["O", 0.9361, 0.1198, 0.7923], ["O", 0.8605, 0.7263, 0.0166], ["Dy", 0.6987, 0.8183, 0.9525], ["O", 0.0439, 0.8951, 0.8251], ["Si", 0.6499, 0.8485, 0.4212], ["Dy", 0.3992, 0.2459, 0.0129], ["O", 0.0913, 0.5406, 0.1692], ["Si", 0.0025, 0.7222, 0.3882], ["Dy", 0.267, 0.6247, 0.4947], ["Dy", 0.317, 0.1342, 0.5047], ["Dy", 0.9202, 0.5552, 0.5746], ["O", 0.0783, 0.019, 0.1707], ["O", 0.1547, 0.3474, 0.3395], ["O", 0.1435, 0.7138, 0.3556], ["O", 0.6401, 0.4432, 0.6794], ["O", 0.7976, 0.3374, 0.9365], ["Dy", 0.3876, 0.3983, 0.2687], ["Dy", 0.2123, 0.6846, 0.1513], ["O", 0.551, 0.8306, 0.8109], ["Dy", 0.9303, 0.1965, 0.9939], ["O", 0.4715, 0.0143, 0.6062], ["O", 0.7765, 0.1456, 0.1056], ["Dy", 0.1934, 0.2014, 0.7835], ["Si", 0.8114, 0.2929, 0.4498], ["O", 0.0266, 0.3046, 0.1234], ["O", 0.5675, 0.1088, 0.1558], ["O", 0.3435, 0.8934, 0.8957], ["O", 0.6592, 0.6051, 0.9024], ["O", 0.4065, 0.6961, 0.3979], ["Dy", 0.5061, 0.038, 0.7953], ["O", 0.968, 0.9667, 0.5827], ["Dy", 0.6082, 0.6285, 0.7185], ["Dy", 0.4989, 0.732, 0.2319], ["O", 0.9256, 0.4123, 0.7119], ["O", 0.4182, 0.6607, 0.869], ["O", 0.3692, 0.1647, 0.84], ["O", 0.4103, 0.5598, 0.6426], ["Dy", 0.0127, 0.1416, 0.5365], ["Dy", 0.1558, 0.9224, 0.3194], ["O", 0.816, 0.9021, 0.7918], ["O", 0.8054, 0.435, 0.4607], ["O", 0.3184, 0.4335, 0.4577], ["Dy", 0.7156, 0.5557, 0.3167], ["O", 0.1347, 0.3916, 0.8217], ["O", 0.2748, 0.3308, 0.1271], ["O", 0.5364, 0.9029, 0.3531], ["O", 0.3057, 0.8603, 0.1933], ["O", 0.1265, 0.1483, 0.9473], ["Dy", 0.4168, 0.0253, 0.2474], ["O", 0.9666, 0.8405, 0.32], ["Dy", 0.4234, 0.8485, 0.5264], ["Dy", 0.7937, 0.5237, 0.0154], ["O", 0.3587, 0.1957, 0.3189], ["O", 0.0663, 0.596, 0.7395], ["O", 0.1925, 0.6161, 0.9598], ["Dy", 0.2873, 0.547, 0.7974], ["O", 0.3608, 0.4237, 0.9205], ["O", 0.5213, 0.3616, 0.112], ["Dy", 0.823, 0.8453, 0.6074], ["O", 0.5092, 0.7827, 0.0325], ["O", 0.6407, 0.1524, 0.7275], ["O", 0.9216, 0.608, 0.3622], ["O", 0.5582, 0.4503, 0.3565], ["O", 0.8139, 0.2233, 0.5746], ["Dy", 0.1247, 0.8883, 0.6516], ["Dy", 0.0274, 0.7089, 0.918], ["Dy", 0.9218, 0.888, 0.138], ["Si", 0.1836, 0.3828, 0.4725], ["O", 0.1848, 0.0656, 0.6491], ["O", 0.6134, 0.7871, 0.5486], ["O", 0.7914, 0.6636, 0.6614], ["O", 0.91, 0.9961, 0.9781], ["O", 0.3792, 0.5828, 0.1679], ["O", 0.9352, 0.2618, 0.3891], ["O", 0.1758, 0.2799, 0.5702], ["O", 0.6903, 0.7448, 0.3353], ["O", 0.9708, 0.5119, 0.9263], ["Dy", 0.985, 0.4272, 0.2755], ["Dy", 0.6721, 0.2822, 0.1981], ["Dy", 0.5059, 0.4194, 0.5413], ["Si", 0.4445, 0.7958, 0.9043], ["O", 0.318, 0.9635, 0.4171], ["O", 0.0893, 0.8104, 0.0659], ["O", 0.6979, 0.2375, 0.3838], ["O", 0.1315, 0.0971, 0.3974], ["O", 0.312, 0.0944, 0.1039], ["O", 0.2675, 0.7725, 0.6118], ["Dy", 0.6268, 0.1216, 0.5423], ["Dy", 0.1664, 0.1923, 0.2188], ["O", 0.7234, 0.9186, 0.127], ["O", 0.4767, 0.2396, 0.538], ["Dy", 0.7547, 0.3045, 0.7516], ["Si", 0.9254, 0.9842, 0.837], ["Dy", 0.4962, 0.5426, 0.0161], ["Si", 0.0194, 0.4729, 0.7973], ["O", 0.992, 0.7397, 0.5312], ["O", 0.6287, 0.0188, 0.9521], ["O", 0.8034, 0.4309, 0.1944], ["O", 0.7328, 0.9542, 0.4669]]}, "structure_after_r2scan": {"lattice_angstrom": [[11.179, 0.02, 0.158], [0.02, 11.387, 0.1], [0.158, 0.1, 11.553]], "sites_fractional": [["Dy", 0.1945, 0.9784, 0.0181], ["Dy", 0.1549, 0.4332, 0.0251], ["O", 0.6324, 0.6053, 0.147], ["Si", 0.6699, 0.0498, 0.0815], ["O", 0.0997, 0.4953, 0.5049], ["O", 0.9355, 0.1212, 0.7886], ["O", 0.8579, 0.7266, 0.0166], ["Dy", 0.6982, 0.8223, 0.9511], ["O", 0.0456, 0.8985, 0.8282], ["Si", 0.6595, 0.8516, 0.4143], ["Dy", 0.4051, 0.245, 0.018], ["O", 0.0888, 0.5428, 0.1643], ["Si", 0.9981, 0.7157, 0.3849], ["Dy", 0.267, 0.6251, 0.4948], ["Dy", 0.3196, 0.1337, 0.505], ["Dy", 0.9094, 0.5484, 0.5724], ["O", 0.0689, 0.0195, 0.1749], ["O", 0.1631, 0.355, 0.3362], ["O", 0.1433, 0.7092, 0.3543], ["O", 0.6453, 0.4374, 0.6787], ["O", 0.798, 0.3357, 0.9364], ["Dy", 0.3812, 0.4003, 0.2692], ["Dy", 0.21, 0.6887, 0.1513], ["O", 0.5538, 0.8356, 0.811], ["Dy", 0.9276, 0.198, 0.9975], ["O", 0.4708, 0.0124, 0.6077], ["O", 0.775, 0.1436, 0.1135], ["Dy", 0.1958, 0.2036, 0.7869], ["Si", 0.8135, 0.29, 0.4497], ["O", 0.0249, 0.306, 0.1234], ["O", 0.5573, 0.1169, 0.1479], ["O", 0.336, 0.89, 0.8935], ["O", 0.6572, 0.6002, 0.905], ["O", 0.4142, 0.6946, 0.3978], ["Dy", 0.5053, 0.0371, 0.7955], ["O", 0.9824, 0.9583, 0.5765], ["Dy", 0.6049, 0.6195, 0.7247], ["Dy", 0.5013, 0.7385, 0.2286], ["O", 0.9283, 0.4154, 0.7148], ["O", 0.4235, 0.6599, 0.8579], ["O", 0.3697, 0.1636, 0.8485], ["O", 0.4154, 0.5546, 0.6411], ["Dy", 0.0157, 0.141, 0.5417], ["Dy", 0.1478, 0.9238, 0.3252], ["O", 0.8165, 0.902, 0.7896], ["O", 0.7969, 0.4319, 0.4592], ["O", 0.3216, 0.4346, 0.4603], ["Dy", 0.7131, 0.557, 0.3118], ["O", 0.1376, 0.3925, 0.8229], ["O", 0.2749, 0.3309, 0.1276], ["O", 0.5413, 0.9094, 0.3541], ["O", 0.3018, 0.8644, 0.1983], ["O", 0.122, 0.1471, 0.9476], ["Dy", 0.4133, 0.0265, 0.251], ["O", 0.9624, 0.8354, 0.3172], ["Dy", 0.4293, 0.8464, 0.5255], ["Dy", 0.7916, 0.5226, 0.0164], ["O", 0.3654, 0.1977, 0.3208], ["O", 0.0771, 0.5993, 0.7413], ["O", 0.1989, 0.6214, 0.9617], ["Dy", 0.288, 0.548, 0.7937], ["O", 0.3598, 0.4244, 0.9223], ["O", 0.5225, 0.3683, 0.1101], ["Dy", 0.8251, 0.842, 0.6065], ["O", 0.5009, 0.7771, 0.0271], ["O", 0.6439, 0.1476, 0.7255], ["O", 0.917, 0.6023, 0.3568], ["O", 0.5618, 0.4365, 0.3468], ["O", 0.8193, 0.2221, 0.5751], ["Dy", 0.1364, 0.8926, 0.6601], ["Dy", 0.0302, 0.7122, 0.9193], ["Dy", 0.914, 0.8883, 0.14], ["Si", 0.183, 0.3843, 0.471], ["O", 0.189, 0.0703, 0.6535], ["O", 0.6228, 0.7867, 0.5409], ["O", 0.7893, 0.662, 0.6679], ["O", 0.9005, 0.9959, 0.9767], ["O", 0.377, 0.5864, 0.173], ["O", 0.9422, 0.2636, 0.3892], ["O", 0.1736, 0.278, 0.5657], ["O", 0.6958, 0.7491, 0.326], ["O", 0.9717, 0.5154, 0.9254], ["Dy", 0.9839, 0.428, 0.2737], ["Dy", 0.6648, 0.2845, 0.2075], ["Dy", 0.5139, 0.4176, 0.5366], ["Si", 0.4418, 0.7941, 0.8993], ["O", 0.3146, 0.9597, 0.4233], ["O", 0.0853, 0.8139, 0.0658], ["O", 0.7012, 0.2298, 0.3877], ["O", 0.1333, 0.1002, 0.3967], ["O", 0.3056, 0.0973, 0.1107], ["O", 0.2727, 0.7667, 0.6145], ["Dy", 0.6304, 0.1173, 0.5442], ["Dy", 0.16, 0.1938, 0.2208], ["O", 0.7083, 0.9177, 0.1259], ["O", 0.479, 0.239, 0.5428], ["Dy", 0.7588, 0.2982, 0.7541], ["Si", 0.9231, 0.986, 0.8374], ["Dy", 0.4909, 0.5465, 0.018], ["Si", 0.0221, 0.477, 0.7971], ["O", 0.9809, 0.7294, 0.5252], ["O", 0.6288, 0.0261, 0.9506], ["O", 0.8006, 0.4297, 0.1939], ["O", 0.7442, 0.955, 0.4613]]}, "run_times": ["r²SCAN and HSE06 on the channel's crystal in our DFT code (8 atoms): 40 s on 16 vCPUs (AMD EPYC).", "melt, quench and vibrations of the glass with PET-MAD, 6 runs (104 atoms): 2,718 to 3,386 s each on 4 vCPUs (AMD EPYC).", "r²SCAN relaxation of the glass in our DFT code, 6 runs (104 atoms): 102 to 587 s each on 16 vCPUs (AMD EPYC, Intel Xeon).", "levels of the glass in our DFT code, once with HSE06 and twice with dielectric-dependent PBE0, 6 runs (104 atoms): 257 to 673 s each on 16 vCPUs (AMD EPYC, Intel Xeon).", "melt and quench of the insulator on the channel with PET-MAD, 10 runs (221 atoms): 556 to 2,001 s each on 16 vCPUs (AMD EPYC, Intel Xeon).", "r²SCAN relaxation of the stack in our DFT code, 10 runs (221 atoms): 196 to 421 s each on 16 vCPUs (AMD EPYC, Intel Xeon)."]}